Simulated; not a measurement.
{"formula": "La2NiPdCu", "space_group": "P2_1/m", "property": "electric field gradients and quadrupole couplings", "method": {"name": "r²SCAN", "program": "our DFT code", "known_error": "In our tests on 74 crystals, 83 quadrupole couplings of various elements lay typically 10% from the measured ones, and within 25% four times in five, though small ones can be far off."}, "notes": ["The gradients are for atoms at rest. Vzz is the tensor's principal value of largest size. A coupling is the size of eQVzz/h, for the isotope's tabulated quadrupole moment Q (Stone, IAEA, INDC(NDS)-0833, 2021). A site's number counts its element's sites in the structure's order.", "The gradient at Pd is what is left of large parts that cancel. In our repeats of gradients over 0.3 × 10²¹ V/m² that passed our other checks, our DFT code's and VASP's sizes differed by over a quarter at 3 of 36 sites of Pd and 12 of 55 of Pt.", "The gradient at Ni is less sure than the known error says. In our repeats of gradients over 0.3 × 10²¹ V/m² that passed our other checks, our DFT code's and VASP's sizes differed by over a quarter at 17 of 48 sites of Ni and 12 of 44 of Ir, against 4% of all others."], "caution": "Some of these results are doubtful; see the notes after them.", "values": {"sites": {"La1": {"Vzz_1e21_V_per_m2": 6.28, "asymmetry": 0.28, "isotope": "139La", "quadrupole_coupling_size_MHz": 31.3, "highest_NQR_line_MHz": 6.66}, "La2": {"Vzz_1e21_V_per_m2": 4.81, "asymmetry": 0.66, "isotope": "139La", "quadrupole_coupling_size_MHz": 23.9, "highest_NQR_line_MHz": 4.89}, "Ni": {"Vzz_1e21_V_per_m2": 7.3, "asymmetry": 0.26, "isotope": "61Ni", "quadrupole_coupling_size_MHz": 28.6, "highest_NQR_line_MHz": 14.5}, "Pd": {"Vzz_1e21_V_per_m2": -12.1, "asymmetry": 0.52, "isotope": "105Pd", "quadrupole_coupling_size_MHz": 193, "highest_NQR_line_MHz": 55.2}, "Cu": {"Vzz_1e21_V_per_m2": -1.11, "asymmetry": 0.99, "isotope": "63Cu", "quadrupole_coupling_size_MHz": 5.91, "highest_NQR_line_MHz": 3.41}}}, "structure": {"cell": {"a": 7.35, "b": 4.183, "c": 7.744, "beta": 113.42}, "sites": [["La", "2e", 0.0394, 0.25, 0.2101], ["La", "2e", 0.6262, 0.25, 0.3457], ["Ni", "2e", 0.0763, 0.25, 0.5907], ["Pd", "2e", 0.6746, 0.25, 0.8466], ["Cu", "2e", 0.3429, 0.25, 0.9309]], "relaxed_in": "r²SCAN", "starting_structure": "a calculated one from the Alexandria database"}, "ground_state": {"method": "r²SCAN", "program": "our DFT code", "energy_above_hull_meV_per_atom": 44, "magnetic_order": "none"}, "notes_on_the_results": {"notes": ["By Löwdin's projections, Cu's d orbitals hold 9.74 electrons, and dxy + dx²−y² − (dxz + dyz)/2 − dz² is 0.00, with z along the axis of Vzz. These counts move charge from anions to cations, so they compare only between sites with like neighbours, and to about 0.03 electron. A positive imbalance makes Vzz more positive, but uneven p orbitals, which aren't counted, often outweigh it.", "At La1, La2, Ni and Pd, a coarser mesh of k-points may change the gradient by up to a quarter, or by 0.04 × 10²¹ V/m² where it is small.", "Where the asymmetry is near 1, Vzz's sign and axis say little."]}, "run_times": {"this_property": ["Our DFT code, r²SCAN single point with electric field gradients, 2 runs (10 atoms): 47 s (1,800 k-points) and 60 s (910 k-points) on 16 vCPUs.", "Our DFT code, r²SCAN single point (10 atoms, 420 k-points): 37 s on 16 vCPUs (Intel Xeon).", "Together these used 38 vCPU-minutes."]}}